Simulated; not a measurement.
{"formula": "C8H9F8N4NiP", "space_group": "P4/nmm", "property": "magnetic ground state among collinear orders", "method": {"name": "r²SCAN+rVV10", "program": "dft", "known_error": "On insulators without a U in our tests, it told rightly whether a magnet has a net moment or is an antiferromagnet in 124 of 135, missed measured ordered moments by 0.4 μB on average, and gave an order to 9 of 22 that really have none. Its competing phases and elements may have used any of our builds. Put on one zero, their energies agreed within 0.13 meV per atom in nine of ten, but about one magnetic run in fifty ended in another state."}, "notes": ["The moments are spins alone, and a site's is that within a sphere whose radius is about 0.4 of its atom's shortest bond.", "Without a U, the gap in r²SCAN+rVV10 of a compound with moments on an open d shell can be several times too narrow."], "caution": "Some of these results are doubtful; see the notes after them.", "values": {"magnetic_order": "antiferromagnetic", "kind_of_order_is_decided_in_this_method": true, "net_moment_μB_per_formula_unit": 0.0, "site_moments_μB": {"Ni": [1.65, -1.65], "N": [0.05, -0.05]}, "list_of_orders": [{"order": "the ground state's order (spins opposed in all of the Ni–Ni pairs at 6.30 Å and all at 6.89 Å)", "energy_meV_per_magnetic_atom": -10.3}, {"order": "spins opposed in all of the Ni–Ni pairs at 6.30 Å and half at 6.89 Å", "energy_meV_per_magnetic_atom": -8.5}, {"order": "spins opposed in all of the Ni–Ni pairs at 6.30 Å and none at 6.89 Å", "energy_meV_per_magnetic_atom": -6.7}, {"order": "spins opposed in none of the Ni–Ni pairs at 6.30 Å and all at 6.89 Å", "energy_meV_per_magnetic_atom": -3.6}, {"order": "parallel spins", "energy_meV_per_magnetic_atom": 0}]}, "structure": {"origin_choice": 2, "cell": {"a": 9.747, "c": 6.296}, "sites": [["Ni", "2a", 0.75, 0.25, 0], ["C", "16k", 0.0246, 0.5756, 0.1723], ["P", "2c", 0.25, 0.25, 0.4012], ["N", "8g", 0.1005, 0.8995, 0], ["H", "2b", 0.75, 0.25, 0.5], ["H", "16k", 0.0442, 0.6357, 0.3131], ["F", "2c", 0.25, 0.25, 0.1462], ["F", "2c", 0.25, 0.25, 0.6578], ["F", "4f", 0.75, 0.25, 0.3216], ["F", "8i", 0.25, 0.0832, 0.4023]], "relaxed_in": "r²SCAN+rVV10", "starting_structure": "a measured one from the Crystallography Open Database"}, "ground_state": {"method": "r²SCAN+rVV10", "program": "dft", "energy_above_hull_meV_per_atom": 182}, "notes_on_the_results": {"notes": ["By their coarse meshes of k-points, the list's energies can be several meV off.", "Spins are opposed in all of the Ni–Ni pairs at 6.30 Å and in all at 6.89 Å. With its spins parallel, the net moment is 2.00 μB per formula unit, which counts the spin outside the spheres too.", "This is the lowest state found from seven collinear starts. The list's distances and energies, per Ni, are from rougher runs with fewer k-points, on the structure relaxed from parallel spins. With the full k-points, and relaxed only where that promised a gain, this state lies 10.3 meV per Ni below parallel spins. Relaxing this order promised next to no gain, so its structure is the one to which the parallel start relaxed. The list leaves out further states, from −1.8 up."]}}